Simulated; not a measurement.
{"formula": "Na3Ca2EuBiSb2", "space_group": "Amm2", "property": "effective masses", "method": {"name": "r²SCAN+rVV10 without spin–orbit coupling or phonons, as the bare bands' conductivity masses, averaged over each edge's carriers at 300 K", "program": "The DFT code and BoltzTraP2 26.3.1", "known_error": "We have no test on magnets or on bands as narrow as its holes', whose masses depend strongly on the functional, and whose real carriers often hop as small polarons."}, "notes": ["A carrier's mass is the harmonic mean over directions.", "The distance to the next band is the least at one k-point, among the states within 0.1 eV of the edge.", "A density-of-states mass is that of one band with both spins which would hold as many carriers.", "The moments are held in their order, which a real crystal may have lost at 300 K. Another order, even of nearly the same energy, can halve or double a heavy mass.", "Values are capped at 50 mₑ. A heavier mass is only rough, and the interpolation's noise can make it far too light.", "r²SCAN+rVV10 puts europium's filled 4f states too high, so the holes here may be theirs where a real crystal's aren't.", "The remaining notes are on the crystal's structure and ground state.", "r²SCAN can make the volume of a compound of divalent Eu 5% too small.", "r²SCAN puts europium's filled 4f states too high, so the real gap may be much wider than r²SCAN's.", "The ground state's two gaps alone don't show whether spin–orbit coupling has inverted the bands.", "With spin–orbit coupling a gap in r²SCAN+rVV10 is usually too narrow, unless the bands are inverted, so it needn't be nearer the real one than the gap without.", "r²SCAN+rVV10 can choose the wrong magnetic order, or give one to a crystal that really has none."], "caution": "Some of these results are doubtful; see the notes after them.", "values": {"electron_mass_mₑ": 0.25, "electron_masses_by_direction_mₑ": {"along a": 0.11, "along c": 0.68, "along b": 0.99}, "electron_density_of_states_mass_mₑ": 0.25, "effective_density_of_conduction_states_at_300_K_per_cm3": 3.2e+18, "conduction_bottom_at": "Γ", "distance_to_the_next_conduction_band_of_its_spin_eV": 0.24, "distance_to_the_conduction_bottom_of_the_other_spin_eV": 0.25, "hole_mass_mₑ": 8.5, "hole_masses_by_direction_mₑ": {"along a": 3.0, "along b": "over 50", "along c": "over 50"}, "hole_density_of_states_mass_mₑ": 5.6, "effective_density_of_valence_states_at_300_K_per_cm3": 3.3e+20, "valence_top_at": "Γ", "distance_to_the_next_valence_band_of_its_spin_eV": 0.0, "distance_to_the_valence_top_of_the_other_spin_eV": 0.65}, "structure": {"cell": {"a": 4.738, "b": 14.01, "c": 7.99}, "sites": [["Na", "2a", 0, 0, 0], ["Na", "4d", 0, 0.1226, 0.3678], ["Ca", "4e", 0.5, 0.21, 0.0371], ["Eu", "2b", 0.5, 0, 0.6695], ["Bi", "2b", 0.5, 0, 0.2424], ["Sb", "4d", 0, 0.1689, 0.7472]], "relaxed_in": "r²SCAN+rVV10", "starting_structure": "a calculated one from the Open Quantum Materials Database"}, "ground_state": {"method": "r²SCAN+rVV10", "program": "dft", "energy_above_hull_meV_per_atom": 4, "magnetic_order": "ferromagnetic", "kind_of_order_is_decided_in_this_method": false}, "notes_on_the_results": {"notes": ["Spin–orbit coupling, which is left out, takes much of r²SCAN+rVV10's gap, so the real masses may be far from these, and even several times lighter.", "Holes, whose edge lies at Γ: 2.98 mₑ along a, 86 along b and 170 along c, with a harmonic mean of 8.50. Their density-of-states mass, that of one band with both spins which would hold as many carriers as all their valleys do, is 5.55 mₑ. At the edge's own wavevector, the next band of its spin lies 0.06 eV lower. Among the states within 0.1 eV of the edge, that vertical distance falls to zero. The other spin's edge lies about 0.65 eV lower.", "The gap of these bands, 0.31 eV, is well under HSE06's, 1.09, so a light band's mass is probably too light.", "The remaining notes are on the crystal's structure and ground state.", "The magnetic order is undecided, since the lowest states are too close to rank with confidence.", "The gap depends on the order: in r²SCAN+rVV10 and on the same k-points, another state, with opposed spins and no net moment, has a gap that is 0.11 eV wider."]}, "run_times": {"this_property": ["r²SCAN+rVV10 single point with band energies, 6 runs (9 atoms, 240 k-points, spin-polarised): from 33 s (bands at 48 k-points) to 93 s (bands at 320 k-points) on 16 vCPUs (Intel Xeon), summing to 5.8 min.", "BoltzTraP2, band interpolation and Boltzmann transport (9 atoms, 10 bands, 657 irreducible k-points): 21 s on 4 vCPUs (Intel Xeon).", "Together these used 94 vCPU-minutes."]}}